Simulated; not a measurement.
{"material": "amorphous N₅₀W₃₆Si₁₄", "nominal_atomic_percent": {"N": 50.0, "Si": 14.0, "W": 36.0}, "how_its_cells_were_made": "The learned potential PET-MAD-S 1.6 cooled 6 melts of about 100 atoms (starting temperature 3400 to 4000 K) at 75 to 87 K/ps, with its pressure corrected to DFT's, to 45% of their starting temperature, and then to 300 K in a few ps. VASP, in r²SCAN at one k-point, without spin, then relaxed each glass's atoms and volume at 0 K. Springs keep nitrogen atoms from pairing while a cell is hot, so a real melt might lose that nitrogen as gas. So fast a quench leaves more disorder than a real glass has, and the composition may really crystallise or unmix. A quench can leave far fewer Si–N bonds than a sputtered film has.", "cell": "Number 3 of 6. One cell's values scatter about the glass's.", "atoms_in_the_cell": {"N": 50, "Si": 14, "W": 36}, "structure": {"method": "A learned potential's quench, relaxed in r²SCAN by VASP.", "cubic_cell_side_angstrom": 10.744, "positions_angstrom": {"N": [[9.77, 9.35, 9.21], [3.72, 7.8, 10.26], [3.07, 1.3, 8.22], [5.8, 4.84, 5.69], [9.88, 2.87, 5.8], [5.53, 0.78, 0.7], [2.59, 8.62, 5.14], [7.38, 9.7, 10.41], [1.72, 10.71, 6.24], [3.66, 0.43, 4.02], [5.79, 1.88, 7.24], [1.55, 5.85, 1.78], [1.44, 2.9, 1.94], [1.46, 2.23, 4.56], [3.21, 4.95, 9.85], [0.25, 10.56, 4.25], [9.2, 6.92, 8.39], [9.6, 2.77, 2.91], [6.62, 3.58, 0.89], [3.13, 1.23, 1.42], [2.98, 9.02, 7.99], [9.28, 3.67, 8.5], [0.07, 0.19, 1.41], [3.76, 3.34, 4.78], [4.64, 10.45, 6.22], [9.36, 5.5, 6.14], [0.35, 6.01, 9.77], [5.84, 8.15, 8.36], [2.66, 5.91, 4.49], [7.2, 1.74, 9.48], [5.94, 8.56, 1.79], [1.06, 8.11, 10.63], [5.03, 10.52, 9.08], [4.14, 6.79, 6.71], [10.61, 1.08, 7.84], [4.63, 2.77, 9.63], [9.58, 4.62, 0.86], [8.42, 9.24, 2.31], [5.25, 6.03, 1.23], [0.41, 4.78, 4.11], [1.11, 2.88, 9.58], [0.19, 7.63, 3.87], [2.11, 10.65, 10.11], [8.15, 7.24, 0.23], [9.74, 1.89, 10.49], [1.22, 7.24, 6.9], [4.3, 3.6, 2.22], [8.4, 6.01, 3.14], [3.01, 9.08, 2.47], [2.23, 3.86, 7.12]], "Si": [[4.56, 0.73, 7.6], [7.84, 10.72, 3.2], [6.56, 5.08, 9.14], [9.0, 3.91, 6.81], [6.13, 2.8, 8.67], [6.64, 7.92, 4.9], [3.14, 10.24, 5.37], [7.48, 8.67, 0.99], [7.33, 1.16, 6.51], [8.46, 9.81, 5.21], [6.48, 0.31, 10.07], [2.83, 7.84, 6.74], [4.36, 8.81, 9.0], [10.33, 2.38, 8.94]], "W": [[0.17, 1.25, 5.76], [8.26, 2.6, 4.54], [8.93, 7.85, 3.63], [1.47, 10.53, 8.26], [5.56, 3.62, 4.03], [7.87, 8.41, 8.82], [0.27, 6.29, 5.38], [0.28, 7.72, 8.64], [0.35, 9.11, 5.62], [0.36, 1.31, 3.05], [0.37, 9.79, 10.58], [6.04, 6.58, 7.09], [2.04, 4.02, 5.23], [8.06, 4.18, 2.36], [3.61, 5.56, 2.47], [3.77, 1.03, 10.37], [7.63, 5.33, 5.0], [5.72, 0.88, 4.51], [9.21, 10.24, 7.47], [6.42, 6.57, 2.77], [8.21, 3.32, 10.46], [9.0, 5.86, 10.08], [0.27, 4.34, 2.31], [4.72, 6.22, 4.79], [4.71, 4.43, 0.28], [3.06, 2.17, 3.22], [2.06, 6.41, 10.7], [2.75, 3.31, 8.79], [6.52, 9.43, 6.73], [8.98, 1.48, 1.54], [4.4, 10.47, 2.16], [1.29, 1.61, 0.39], [6.49, 1.91, 2.06], [2.17, 7.55, 3.32], [4.18, 7.92, 1.32], [8.75, 7.51, 6.48]]}}, "density": {"method": "The volume that VASP's r²SCAN gave after the learned potential's quench.", "known_error": "Against 31 measured amorphous metals it was 3% high on average, and its root-mean-square error in a change was 9%.", "g_per_cm3": 10.3}, "resistivity": {"method": "Calculated by the Kubo–Greenwood formula, in r²SCAN without spin, by our plane-wave PAW DFT code, at 500 eV on a shifted 3×3×3 mesh. The formula's delta function is broadened to a half-width of 0.1 eV at 1/e of its height. The conductivity is averaged over the axes. The structure is VASP's relaxed one, with no thermal motion, so the temperature enters only by the Fermi function. Spin–orbit coupling, localisation beyond the cell, and a real sample's impurities, voids and surfaces are left out.", "known_error": "Our check covered only alloys that are at least half metal, which this isn't. One paper's six films of Ta, W or Mo, with over half Si and N, came out at 0.4 to 1.1 of their measured values.", "cautions": ["Some of these results are doubtful; see the notes after them."], "at_300_k_microohm_cm": 879.0, "at_other_broadenings_microohm_cm": {"0.05 eV": 1780.0, "0.2 eV": 738.0, "0.4 eV": 521.0}, "notes_on_the_results": {"cautions": ["In this cell, the program found no broadening at which the conductivity is level at 300 K.", "Halving or doubling the broadening changes it by over a fifth, so it isn't converged."]}}, "density_of_states": {"method": "Our sums over the same levels, in r²SCAN without spin, by our plane-wave PAW DFT code, each broadened by exp(−x²/s²) with s = 0.15 eV, and counting both spins.", "known_error": "It wasn't checked against measurements. A measured Sommerfeld coefficient is larger than the bare one, by the electrons' coupling to vibrations and spins.", "at_the_fermi_level_per_ev_and_atom": 0.22}, "run_times": ["r²SCAN ground state and Kubo–Greenwood sums in our DFT code (100 atoms): 128 s on 16 vCPUs (AMD EPYC)."]}